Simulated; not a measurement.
{"material": "amorphous SiO₂/largely crystalline HfO₂ with an oxide layer of 50% Ca and 50% Sr", "family": "dipole layers between amorphous silica and largely crystalline hafnia", "design": {"dopant": "Sr", "codopant": "Ca", "share": 50}, "added_cations_1e14_per_cm2": {"Ca": 3.63, "Sr": 3.63}, "method": "Learned potentials made this structure. NEP89 quenched the two films, and PET-MAD relaxed them, and then, with every mass set to 25 u, melted the middle of the stack at 5000 K, held it at 3200 K for 4.5 ps, cooled it to 1400 K in 9 ps and then to 100 K, and relaxed it. r²SCAN at 500 eV (PAW, Γ point, dipole correction) then relaxed it for up to 12 steps, towards 0.12 eV/Å. Atoms tagged 0 stayed where the potentials put them, and those tagged 2 moved as one body. The undoped stacks' and crystalline oxides' values were calculated beforehand in the DFT code, with the same PAW files. A threshold shift is the vacuum step of a blank, which is the same stack with a layer of HfO₂, less this stack's.", "check_against_measurements": "This method missed its check: for six elements, differences between mean shifts were 0.32 V off, where 0.25 was allowed and predicting no change gives 0.44. That supports a large change's direction, and not its size. The other quantities are unchecked. No measured shift was compared for Ca. Measured with Sr alone, in other stacks: the most negative of five caps of unknown dose (Kirsch et al., Applied Physics Letters, 2008), whose shifts were 0.25 to 0.6 V in size (Sivasubramani et al., VLSI Symposium 2007).", "limits": "There is no silicon channel, gate metal or fixed charge, and the layer was put at the interface by hand. The potentials have no explicit long-range electrostatics. PET-MAD's energies favour large dipoles more than r²SCAN's do, so it probably exaggerates differences between layers. The slab's free faces can set its gap. The melt's height is fixed by an assumed volume for each oxide, which the added thickness mostly repeats.", "note": "This is one small glass. Its step scatters from glass to glass by 0.6 to 1.2 V, depending on the layer, so only the mean of many is a prediction. A state's shares are as the DFT code divides it among the atoms, and another division would give other shares.", "zero_of_the_shifts": "The blank only adds HfO₂ to HfO₂, which should shift nothing, yet its vacuum step lies 0.26 ± 0.05 V from that of the stack with no layer, for an unknown cause. So the zero of these shifts is unsure by about that much, and those from the blank were mostly more negative than the measured ones.", "threshold_shift_of_all_cells_V": {"mean": -1.178, "standard_error": 0.075, "cells": 127, "mean_from_the_stack_with_no_layer": -0.917}, "r2SCAN": {"vacuum_step_hafnia_less_silica_eV": -1.505, "slab_gap_eV": 3.339, "highest_filled_state_shares": {"O": 0.95, "Si": 0.05, "Hf": 0.0, "Sr": 0.01, "Ca": 0.0}, "lowest_empty_state_shares": {"O": 0.42, "Si": 0.0, "Hf": 0.58, "Sr": 0.0, "Ca": 0.0}, "threshold_shift_V": 0.166, "largest_force_left_eV_per_angstrom": 0.429, "dopants": {"Ca": {"effective_coordination_number": 4.53, "oxygen_bond_angstrom": 2.305, "share_of_its_oxygens_on_Si": 0.5, "share_of_its_oxygens_on_Hf": 0.61}, "Sr": {"effective_coordination_number": 5.21, "oxygen_bond_angstrom": 2.532, "share_of_its_oxygens_on_Si": 0.61, "share_of_its_oxygens_on_Hf": 0.44}}, "Si_O_Si_bridges": 41, "oxygens_on_one_Si": 14, "O_O_bonds": 0}, "structure_from_the_learned_potentials": {"cell_angstrom": [10.5, 10.5, 29.0], "elements": "O Si O O O O Si O O O Si O O O Si O O Si O Si O Si O O O Si O Si Si O Si Si O O O O Si O O O O O Si O O O O O Si Si Si Si O O O O O O O O Si O O Si Si Si O O Si O Si O Hf O O O Hf Hf Hf O O O Hf Hf O O O Hf Hf O O Hf O O O O Hf O O Hf Hf Hf O O O O O O Hf O Hf O O O O O Hf O Hf Hf O Hf O Hf O O O O O O Hf O Hf O O O O O Hf Hf O O O O O Sr Ca Sr O Sr O O Ca Ca O O Ca O O Sr", "tags": "1010111101100101101110101000101111011100001000010010101001000001011011002222222111221221121211111221122211222111212121212121212122112212121112111111111111111111", "positions_angstrom": [[4.719, 5.163, 15.2], [9.276, 6.598, 8.865], [3.373, 0.487, 11.348], [2.996, 5.014, 5.148], [7.352, 2.156, 11.473], [7.334, 4.691, 11.923], [0.358, 4.762, 12.735], [0.964, 2.174, 10.933], [1.563, 6.036, 6.879], [8.496, 6.28, 10.237], [0.184, 0.748, 11.026], [9.256, 2.443, 7.433], [2.486, 1.594, 8.873], [6.76, 10.177, 10.792], [8.118, 1.306, 7.322], [6.631, 7.214, 11.884], [3.527, 2.881, 14.647], [5.619, 5.34, 8.419], [3.34, 6.901, 11.076], [2.724, 0.358, 9.916], [5.798, 3.158, 13.487], [3.418, 9.474, 7.402], [3.981, 4.777, 12.719], [8.483, 7.932, 8.347], [9.73, 4.606, 15.755], [4.455, 5.193, 5.851], [5.246, 6.572, 5.489], [1.819, 4.564, 6.216], [4.511, 4.003, 14.072], [4.248, 5.209, 7.509], [9.988, 3.498, 16.918], [1.03, 3.662, 10.284], [9.616, 5.606, 13.422], [0.867, 3.474, 13.448], [0.328, 7.123, 8.812], [0.357, 0.414, 12.611], [0.152, 9.502, 13.53], [7.441, 5.74, 14.871], [0.644, 3.569, 8.72], [4.739, 2.2, 7.565], [10.146, 8.079, 6.438], [4.772, 8.794, 6.826], [7.043, 5.966, 10.999], [6.522, 4.073, 7.9], [7.016, 1.912, 6.288], [3.622, 9.763, 9.005], [6.17, 6.789, 7.947], [1.17, 10.232, 10.147], [5.922, 2.996, 6.809], [5.887, 7.631, 6.574], [7.583, 0.927, 10.362], [8.675, 8.676, 6.921], [10.466, 4.559, 11.132], [8.685, 10.321, 6.97], [9.233, 0.729, 10.41], [0.257, 4.085, 6.113], [2.465, 3.141, 6.737], [1.598, 8.795, 13.645], [2.119, 8.528, 7.255], [7.323, 1.287, 8.736], [10.026, 3.853, 7.566], [3.101, 0.407, 6.669], [5.366, 3.873, 5.549], [2.974, 5.494, 11.705], [0.922, 7.451, 7.318], [7.169, 3.265, 12.63], [8.278, 3.332, 13.868], [9.201, 5.213, 7.966], [8.689, 4.783, 14.528], [5.805, 5.454, 10.009], [3.167, 1.871, 7.417], [7.318, 8.254, 6.084], [9.741, 2.332, 22.322], [8.386, 9.335, 23.783], [3.135, 5.831, 23.792], [8.385, 5.831, 23.784], [9.754, 5.83, 22.315], [7.084, 4.079, 23.422], [9.753, 9.333, 22.314], [6.843, 5.214, 19.661], [3.518, 0.621, 18.591], [7.132, 1.705, 19.312], [1.839, 7.581, 23.422], [7.09, 7.582, 23.414], [1.691, 9.002, 19.821], [8.327, 0.595, 21.832], [5.936, 2.334, 23.85], [0.215, 0.045, 16.695], [6.589, 7.345, 19.835], [3.077, 4.074, 21.841], [5.932, 7.443, 17.913], [1.831, 0.583, 23.43], [9.792, 5.5, 20.11], [4.55, 9.163, 20.186], [7.025, 9.493, 19.619], [8.365, 7.503, 18.756], [5.836, 6.743, 15.915], [0.683, 2.332, 23.852], [5.606, 4.079, 22.038], [5.46, 0.455, 19.412], [1.42, 4.324, 19.756], [4.501, 5.832, 22.32], [0.358, 4.079, 22.039], [5.946, 5.837, 23.842], [1.604, 5.874, 12.645], [9.515, 2.426, 20.254], [3.09, 7.584, 21.838], [5.605, 0.586, 22.038], [4.489, 2.333, 22.329], [8.608, 0.166, 17.55], [2.006, 0.546, 19.861], [4.638, 6.187, 20.153], [5.947, 9.33, 23.844], [8.573, 3.537, 17.747], [5.616, 7.583, 22.026], [9.728, 8.601, 12.563], [7.084, 0.584, 23.421], [3.136, 4.371, 18.802], [4.501, 9.333, 22.322], [10.453, 7.8, 19.238], [3.127, 2.334, 23.81], [3.165, 7.62, 19.48], [8.328, 4.073, 21.833], [8.478, 4.087, 19.686], [0.694, 5.835, 23.846], [0.343, 0.649, 18.73], [3.135, 9.335, 23.794], [1.71, 2.452, 20.217], [0.357, 0.586, 22.039], [3.076, 0.595, 21.843], [4.999, 4.07, 19.355], [3.111, 7.73, 17.558], [1.832, 4.079, 23.428], [8.378, 2.334, 23.801], [0.079, 8.56, 17.463], [0.368, 7.582, 22.029], [4.732, 2.296, 20.268], [8.341, 7.584, 21.828], [8.859, 0.596, 19.581], [7.492, 8.997, 17.5], [9.646, 9.342, 20.276], [0.693, 9.329, 23.845], [1.532, 6.433, 19.625], [2.059, 0.336, 16.136], [7.284, 8.225, 15.709], [1.088, 7.89, 11.212], [8.043, 7.704, 13.574], [2.33, 7.077, 15.226], [9.946, 9.885, 14.918], [4.954, 8.863, 11.225], [5.899, 10.438, 17.444], [10.326, 2.068, 16.32], [7.051, 1.992, 16.997], [2.218, 1.727, 13.247], [4.582, 7.956, 15.157], [5.368, 3.306, 17.642], [3.873, 9.635, 16.666], [0.647, 4.02, 17.923], [2.47, 4.363, 10.592], [2.868, 2.645, 16.953]]}, "structure_after_r2SCAN": {"cell_angstrom": [10.5, 10.5, 29.0], "elements": "O Si O O O O Si O O O Si O O O Si O O Si O Si O Si O O O Si O Si Si O Si Si O O O O Si O O O O O Si O O O O O Si Si Si Si O O O O O O O O Si O O Si Si Si O O Si O Si O Hf O O O Hf Hf Hf O O O Hf Hf O O O Hf Hf O O Hf O O O O Hf O O Hf Hf Hf O O O O O O Hf O Hf O O O O O Hf O Hf Hf O Hf O Hf O O O O O O Hf O Hf O O O O O Hf Hf O O O O O Sr Ca Sr O Sr O O Ca Ca O O Ca O O Sr", "tags": "1010111101100101101110101000101111011100001000010010101001000001011011002222222111221221121211111221122211222111212121212121212122112212121112111111111111111111", "positions_angstrom": [[4.964, 4.976, 14.92], [9.276, 6.598, 8.865], [3.387, 0.564, 11.338], [2.996, 5.014, 5.148], [7.655, 2.145, 11.356], [7.466, 4.667, 11.953], [0.605, 4.773, 12.639], [0.825, 2.122, 10.86], [1.563, 6.036, 6.879], [8.51, 6.23, 10.217], [0.162, 0.644, 10.904], [9.256, 2.443, 7.433], [2.486, 1.594, 8.873], [6.691, 10.22, 10.878], [8.118, 1.306, 7.322], [6.698, 7.146, 11.863], [3.727, 2.695, 14.379], [5.619, 5.34, 8.419], [3.651, 6.708, 10.911], [2.767, 0.365, 9.909], [6.065, 2.925, 13.391], [3.418, 9.474, 7.402], [4.273, 4.54, 12.454], [8.483, 7.932, 8.347], [10.196, 4.343, 15.528], [4.455, 5.193, 5.851], [5.246, 6.572, 5.489], [1.819, 4.564, 6.216], [4.74, 3.791, 13.831], [4.248, 5.209, 7.509], [10.688, 3.06, 16.393], [1.082, 3.6, 10.253], [9.859, 5.569, 13.377], [1.086, 3.447, 13.282], [0.328, 7.123, 8.812], [0.303, 0.302, 12.497], [0.441, 9.254, 13.099], [7.739, 5.526, 14.928], [0.644, 3.569, 8.72], [4.739, 2.2, 7.565], [10.146, 8.079, 6.438], [4.772, 8.794, 6.826], [7.081, 5.895, 10.976], [6.522, 4.073, 7.9], [7.016, 1.912, 6.288], [3.622, 9.763, 9.005], [6.17, 6.789, 7.947], [1.235, 10.193, 10.078], [5.922, 2.996, 6.809], [5.887, 7.631, 6.574], [7.617, 0.843, 10.323], [8.675, 8.676, 6.921], [10.623, 4.635, 11.069], [8.685, 10.321, 6.97], [9.232, 0.463, 10.259], [0.257, 4.085, 6.113], [2.465, 3.141, 6.737], [1.988, 8.789, 13.056], [2.119, 8.528, 7.255], [7.323, 1.287, 8.736], [10.026, 3.853, 7.566], [3.101, 0.407, 6.669], [5.366, 3.873, 5.549], [3.22, 5.321, 11.547], [0.922, 7.451, 7.318], [7.415, 3.182, 12.548], [8.553, 3.211, 13.768], [9.201, 5.213, 7.966], [8.989, 4.647, 14.471], [5.868, 5.348, 10.005], [3.167, 1.871, 7.417], [7.318, 8.254, 6.084], [10.527, 1.843, 21.756], [9.172, 8.847, 23.216], [3.921, 5.343, 23.226], [9.172, 5.342, 23.217], [10.54, 5.342, 21.749], [7.87, 3.59, 22.855], [10.54, 8.844, 21.747], [7.658, 4.755, 19.1], [4.214, 0.155, 18.075], [7.863, 1.281, 18.835], [2.625, 7.092, 22.856], [7.877, 7.093, 22.847], [2.542, 8.504, 19.179], [9.113, 0.107, 21.266], [6.722, 1.845, 23.284], [0.865, -0.361, 16.179], [7.487, 6.877, 19.335], [3.864, 3.585, 21.275], [6.692, 7.102, 17.563], [2.617, 0.095, 22.863], [10.601, 4.979, 19.554], [5.321, 8.705, 19.642], [7.825, 9.108, 19.102], [9.202, 7.125, 18.172], [5.91, 6.633, 15.55], [1.469, 1.843, 23.285], [6.392, 3.59, 21.471], [6.194, 0.028, 18.91], [2.156, 3.887, 19.26], [5.287, 5.343, 21.753], [1.144, 3.59, 21.473], [6.732, 5.348, 23.276], [1.908, 5.812, 12.541], [10.304, 1.922, 19.721], [3.876, 7.095, 21.271], [6.391, 0.097, 21.471], [5.275, 1.844, 21.762], [9.314, -0.278, 17.009], [2.723, 0.064, 19.35], [5.433, 5.715, 19.616], [6.733, 8.841, 23.277], [9.328, 2.841, 17.278], [6.402, 7.094, 21.459], [10.088, 8.328, 12.106], [7.87, 0.096, 22.854], [3.897, 3.955, 18.347], [5.287, 8.845, 21.755], [11.295, 7.366, 18.625], [3.913, 1.846, 23.244], [4.046, 7.139, 18.865], [9.114, 3.584, 21.267], [9.248, 3.57, 19.14], [1.48, 5.346, 23.28], [1.086, 0.185, 18.15], [3.921, 8.846, 23.227], [2.494, 1.99, 19.606], [1.143, 0.097, 21.472], [3.862, 0.107, 21.276], [5.77, 3.627, 18.817], [4.25, 7.212, 16.878], [2.619, 3.59, 22.862], [9.164, 1.845, 23.235], [1.061, 8.096, 16.843], [1.154, 7.094, 21.462], [5.462, 1.847, 19.713], [9.127, 7.095, 21.262], [9.558, 0.125, 19.041], [8.113, 8.592, 16.963], [10.49, 8.894, 19.711], [1.479, 8.84, 23.278], [2.352, 6.003, 18.923], [2.661, -0.094, 15.499], [7.454, 8.076, 15.203], [1.556, 7.795, 10.83], [8.416, 7.498, 13.258], [2.524, 7.114, 14.785], [10.334, 9.253, 14.608], [4.972, 8.841, 11.765], [6.591, 10.078, 16.961], [11.081, 1.688, 15.648], [7.703, 1.571, 16.381], [2.23, 1.545, 13.222], [4.86, 7.869, 14.448], [6.072, 2.848, 17.109], [4.542, 9.426, 16.085], [1.362, 3.524, 17.423], [2.578, 4.209, 10.488], [3.507, 2.224, 16.652]]}, "run_times": ["melt and quench of 2 cells with the learned potential PET-MAD, 64 runs (160 atoms): 1,929 to 5,325 s each on 4 vCPUs (AMD EPYC, Intel Xeon).", "r²SCAN relaxation, 127 runs (160 atoms): 106 to 887 s each on 16 vCPUs (AMD EPYC, Intel Xeon).", "HSE06 single point, 4 runs (160 atoms): 398 to 723 s each on 16 vCPUs (AMD EPYC, Intel Xeon)."]}